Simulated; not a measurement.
{"formula": "W2RuB2", "space_group": "Immm", "property": "Bader charges", "method": {"name": "r²SCAN, with Bader's analysis of the density", "program": "our DFT code", "known_error": "In our tests on over 100 crystals, our DFT code's and VASP's mean charges of an element differed by 0.01 e in the median, and by about 0.3 e at most, in perchlorates, where our DFT code's match a calculation with all the electrons."}, "notes": ["A Bader charge is not an oxidation state: in a salt it's usually smaller, and in an alloy it also counts how the atoms share the space.", "Our own script averages the atoms' charges, and gives any maximum of the density on a bond between two like atoms of a non-metal or metalloid to those atoms.", "Electrons between the atoms, as in an electride, count as an atom's unless the density has a maximum there.", "The values leave out spin–orbit coupling."], "caution": "The crystal's structure or ground state is in some doubt; see the notes after the results.", "structure": {"cell": {"a": 3.118, "b": 4.808, "c": 7.432}, "sites": [["W", "4i", 0, 0, 0.304], ["Ru", "2b", 0, 0.5, 0.5], ["B", "4g", 0, 0.3154, 0]], "relaxed_in": "r²SCAN", "starting_structure": "a calculated one from the Alexandria database"}, "values": {"mean_charges_e": {"W": 0.91, "Ru": -0.48, "B": -0.67}, "mean_basin_volumes_Å3": {"W": 13.2, "Ru": 13.9, "B": 7.8}}, "ground_state": {"method": "r²SCAN", "program": "our DFT code", "energy_above_hull_meV_per_atom": 18, "magnetic_order": "antiferromagnetic"}, "notes_on_the_results": {"notes": ["The remaining notes are on the crystal's structure and ground state.", "The crystal lies 18 meV per atom above another structure of this formula, one built by analogy with a form of Mo₂RuB₂, in space group Pnnm.", "DFT often gives a metal weak moments that the real one lacks, so this one's may not be real."]}, "run_times": {"this_property": ["Our DFT code, r²SCAN single point with Bader charges (10 atoms, 1,024 k-points, spin-polarised): 45 s on 16 vCPUs (AMD EPYC)."]}}